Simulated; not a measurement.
{"formula": "KCu3S2", "space_group": "C2/m", "property": "relaxed structure and ground state", "method": {"name": "LAK", "program": "VASP 6.6.1", "in_general": "The crystal is relaxed with density functional theory in VASP, a plane-wave PAW code, using LAK, a meta-GGA functional, with spin. DFT starts from a learned potential's guess (PET-MAD or PET-OMat) where that lies near the starting structure, and from the starting structure too where the guess goes far. A few collinear magnetic orders are tried wherever a moment survives, and the relaxation keeps the starting symmetry unless such an order lowers it. All this is at 0 K, for perfectly ordered crystals, without zero-point energy, spin–orbit coupling, a Hubbard U or long-range dispersion forces. VASP gives the energies, forces and stresses, and our own optimiser moves the atoms and the cell, with the stress corrected for the finite cutoff."}, "structure": {"cell": {"a": 14.801, "b": 3.965, "c": 8.391, "beta": 114.53}, "sites": [["K", "4i", 0.1318, 0, 0.0362], ["Cu", "4i", 0.0737, 0, 0.415], ["Cu", "4i", 0.3085, 0, 0.5958], ["Cu", "4i", 0.403, 0, 0.3605], ["S", "4i", 0.1941, 0, 0.7043], ["S", "4i", 0.4775, 0, 0.7529]], "relaxed_in": "LAK", "starting_structure": "a measured one from the Crystallography Open Database", "before_relaxation": {"space_group": "C2/m", "cell": {"a": 14.773, "b": 3.946, "c": 8.182, "beta": 113.5}, "sites": [["K", "4i", 0.1346, 0, 0.0433], ["Cu", "4i", 0.0606, 0, 0.4021], ["Cu", "4i", 0.3116, 0, 0.5735], ["Cu", "4i", 0.4036, 0, 0.3564], ["S", "4i", 0.1953, 0, 0.6847], ["S", "4i", 0.4796, 0, 0.7605]]}}, "values": {"volume_Å3_per_atom": 18.67, "density_g_per_cm3": 4.36, "formation_energy_eV_per_atom": -0.614, "band_gap_eV": 0.89, "least_direct_gap_eV": 1.01, "magnetic_order": "none"}, "measured": ["Measured at an unlisted temperature: a = 14.773 Å, b = 3.946 Å, c = 8.182 Å and β = 113.50° (Zeitschrift für Naturforschung B 32, 11, 1977; COD 7221193). The relaxed volume is 2.4% larger. In the measured cell, the relaxed fractional coordinates put every atom within 0.21 Å of its measured place."], "notes_on_the_results": {"notes": ["Relaxed KCu₃S₂: space group C2/m, 12 atoms in the primitive cell, 18.67 Å³ per atom, 4.36 g/cm³", "Neighbours: K has 7 S at 3.21 to 3.47 Å and 2 Cu at 3.46 Å. Cu1 has 3 S (1 at 2.34 and 2 at 2.37 Å) and 4 Cu (2 at 2.66 and 2 at 2.67 Å). Cu2 has 2 S at 2.23 and 2.29 Å (127° apart) and 5 Cu (2 at 2.67, 2 at 2.68 and 1 at 2.85 Å). Cu3 has 3 S (1 at 2.33 and 2 at 2.38 Å) and 4 Cu (2 at 2.66 and 2 at 2.85 Å) [1 more S at 3.01 Å]. S1 has 4 Cu (1 at 2.23, 1 at 2.34 and 2 at 2.38 Å) and 3 K (2 at 3.26 and 1 at 3.28 Å). S2 has 4 Cu (1 at 2.29, 1 at 2.33 and 2 at 2.37 Å) and 4 K (2 at 3.21 and 2 at 3.47 Å) [SCu₄K₄ square antiprism]. The shortest K–K distance is 3.69 Å.", "Formation energy: −0.614 eV per atom, from bcc K (space group Im-3m), fcc Cu (space group Fm-3m) and orthorhombic S₈ (space group Fddd).", "Magnetism: no moments survive from a start with parallel spins.", "Band gap (LAK): 0.89 eV, indirect, from the zone-boundary point k = (1, 0, −0.5) to Γ. The least direct gap is 1.01 eV, at Γ. Here k is in the reciprocal axes of the conventional cell."]}, "run_times": {"this_calculation": ["VASP, LAK single point (12 atoms, 24 k-points, spin-polarised, light settings): 4.3 min on 4 vCPUs (AMD EPYC).", "VASP, LAK single point (12 atoms, 96 k-points): 2.5 min on 16 vCPUs (AMD EPYC).", "The learned potential PET-OMat, finite-difference Hessian to precondition DFT's relaxation (12 atoms): 10 s on 4 vCPUs (Intel Xeon).", "VASP, LAK relaxation (12 atoms, 48 k-points, 13 steps): 11 min on 16 vCPUs (Intel Xeon).", "VASP, LAK single point with band energies (12 atoms, 96 k-points, bands at 199 k-points): 5.5 min on 16 vCPUs (AMD EPYC).", "Together these used 5.4 vCPU-hours."]}}